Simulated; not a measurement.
{"step": "cyclo[CH(CH2CH3)CH2CH2CH2CH2]* → cyclo[C(CH2CH3)CH2CH2CH2CH2]* + H*", "face": "Ru(10-15)", "about": "Part of a network of reactions for the thermal atomic layer deposition of Ru on itself. The slab was cut from the crystal at rev-vdW-DF2's lattice (a = 2.711, c = 4.276 Å), and is 7.2 Å thick, with its lowest 50% of atoms held. It has narrow (0001) terraces, between steps of both close-packed sorts. In rev-vdW-DF2's tests of this slab with Cl, CO and an adatom, a finer k-mesh than the energies' moved an energy of adsorption by up to 0.01 eV (0.6%), a wider cell (where the site was the same) by 0.01 eV (0.6%), and more held layers by 0.13 eV (7.0%), where the percentages are of those energies' mean size.", "method": "Plane-wave PAW DFT in our DFT code. rev-vdW-DF2 made the structures and vibrations, from starts that learned potentials proposed, and r²SCAN+rVV10, optB88-vdW and RPBE are single points on those structures. optB88-vdW is close kin to rev-vdW-DF2, so their agreement shows little, and RPBE has no dispersion, so it binds large fragments too weakly. A star marks what is adsorbed. Each fragment is alone in its cell on a clean face, where a film that grows is crowded and rough. Energies are electronic, with no zero-point energy unless they say so. The slab is Ru80, with its lowest 40 atoms held, in a cell of 1.35 nm² by 25 Å, with a dipole correction. Its k-mesh is 2×2 shifted for structures and 3×3 for energies, which are extrapolated from a Gaussian smearing of 0.2 eV. Each energy had a search for lower electronic states. rev-vdW-DF2's also tested for a magnet, and the other methods have spin only where it found one. Wavenumbers are with the slab held still, so by the reduced mass the stretch of a bond to one of its atoms is too low, by up to about half where that atom is much the lighter. Reactants and products are each at their lowest found, and apart, from runs that aren't among those timed here. Free molecules and solids were relaxed in rev-vdW-DF2 too, in cells and meshes of their own, and each method has one cutoff for them and the slab. Atoms count as bonded within 1.22 times the sum of their covalent radii plus 0.1 Å, and hollows of different stacking aren't told apart.", "search": "The learned potential PET-MAD began 18 scans and 40 guesses with the bonds half made, and refined the lowest, which it also tried at 24 other places. Another learned potential climbed from 32 copies of the lowest tops. DFT tried 3 of the lowest paths, and a lower one may exist. Moves between sites and conformers are taken to be faster than the step. One calculator jumped between all these structures, which is the likely cause of any warning on its trajectory's energy.", "known_errors": ["Against 15 barriers of small molecules on Ru, Rh, Ir and NiAl, derived from measurements (three are those of functionals that match molecular beams, one of them RPBE), the mean absolute error was 0.41 eV (46% of the mean size) in rev-vdW-DF2, 0.50 (55%) in r²SCAN+rVV10, 0.35 (39%) in optB88-vdW and 0.16 (18%) in RPBE. On average rev-vdW-DF2 put the 7 from the gas 0.56 eV (77%) too low, the 5 splittings on the surface 0.29 eV (31%) too low and the 3 recombinations 0.28 eV (22%) too high. In rev-vdW-DF2, 29 differences between them of over 0.2 eV (0.87 on average) were 58% off, and 86% had the right sign. So rev-vdW-DF2 missed our pass mark (0.2 eV and 25%, with differences under 50% off and 85% right in sign). RPBE met it. Trends between faces are barely tested. No measured case had a halogen, a precursor or a large ligand, or was on Mo or a silicide.", "A random 162 steps were searched again on PET-MAD alone, about three times as hard and from another seed. In rev-vdW-DF2 its top was over 0.1 eV lower (about 14% of a typical barrier) in 24, and that much higher in 11. Only 10 of the lower ones were converged saddles that lead to the products, and those were at most 0.5 eV lower.", "As a test of the program alone, VASP made r²SCAN+rVV10 single points on the same structures for 1099 steps of smaller fragments without spin. Its barriers differed from our DFT code's by a mean 0.004 eV (0.6% of their mean size), and by at most 0.03."], "outcome": "The top is a saddle that was converged on DFT's forces, with a negative curvature along its mode. DFT relaxations from its two sides gave the structures before and after it. Those could stop at 0.05 eV/Å, so either may be a shelf and no true minimum.", "top_above_the_reactants_eV": {"rev-vdW-DF2": 0.42, "r²SCAN+rVV10": 0.48, "optB88-vdW": 0.53, "RPBE": 0.62, "range": "0.20 eV, 39% of their mean size (0.11 eV without RPBE)"}, "top_above_the_free_molecule_eV": {"rev-vdW-DF2": -0.64, "r²SCAN+rVV10": -0.9, "optB88-vdW": -0.58, "RPBE": 0.91, "range": "1.81 eV, 239% of their mean size (0.32 eV without RPBE)", "signs": "differ, but only by RPBE's"}, "reaction_energy_eV": {"rev-vdW-DF2": -0.37, "r²SCAN+rVV10": -0.43, "optB88-vdW": -0.28, "RPBE": -0.06, "range": "0.37 eV, 130% of their mean size (0.15 eV without RPBE)", "signs": "agree"}, "rates": {"about": "By transition-state theory, at kT/h over the highest in free energy of the top and the two sides, with no tunnelling, diffusion or count of equivalent paths. Where two fragments meet, a constant is per site, and is to be multiplied by both coverages. The adsorbate's atoms vibrate harmonically on a rigid slab, with imaginary modes and those under 50 cm⁻¹ raised to that, which understates the entropy of what is loosely bound.", "°C": [200, 300, 400], "forward": {"rev-vdW-DF2_zero_point_change_to_the_top_eV": -0.18, "rev-vdW-DF2_prefactor_over_the_top_at_300_°C_per_s": "1.2e+12", "log10_rate_constant_per_s": {"rev-vdW-DF2": [9.4, 10.0, 10.3], "r²SCAN+rVV10": [8.8, 9.4, 9.9], "optB88-vdW": [8.2, 9.0, 9.5], "RPBE": [7.2, 8.1, 8.8], "range": [2.2, 1.9, 1.5], "range_without_RPBE": [1.2, 1.0, 0.8]}}, "backward": {"rev-vdW-DF2_zero_point_change_to_the_top_eV": 0.03, "rev-vdW-DF2_prefactor_over_the_top_at_300_°C_per_s": "1.2e+13", "log10_rate_constant_per_s": {"rev-vdW-DF2": [4.3, 5.9, 7.0], "r²SCAN+rVV10": [2.9, 4.8, 6.0], "optB88-vdW": [4.0, 5.6, 6.8], "RPBE": [5.4, 6.8, 7.7], "range": [2.5, 2.0, 1.7], "range_without_RPBE": [1.4, 1.1, 1.0]}}, "from_the_gas": {"about": "Of an ideal gas that is trapped at every collision, and then either leaves or takes this step, on 15 sites a nm².", "collisions_per_site_and_s_at_10_Pa": [8100.0, 7400.0, 6800.0], "log10_chance_per_collision": {"rev-vdW-DF2": [0.0, 0.0, 0.0], "r²SCAN+rVV10": [0.0, 0.0, 0.0], "optB88-vdW": [0.0, 0.0, -0.1], "RPBE": [-13.0, -11.5, -10.4], "range": [13.0, 11.5, 10.4], "range_without_RPBE": [0.0, 0.0, 0.1]}}}, "in_rev-vdW-DF2": {"apart": {"cyclo[CH(CH2CH3)CH2CH2CH2CH2]*": "C to 1 Ru; H to 1 Ru", "cyclo[C(CH2CH3)CH2CH2CH2CH2]*": "C to 1 Ru (×2); H to 1 Ru", "H*": "H to 2 Ru"}, "along_the_path": {"before": {"eV_against_the_top_on_the_structures_mesh": -0.22, "parting_C8–H9_Å": 1.16, "bonded": "H to 1 Ru (×2)"}, "top": {"eV_against_the_top_on_the_structures_mesh": 0.0, "parting_C8–H9_Å": 1.53, "bonded": "C to 1 Ru (×2); H to 1 Ru (×2)"}, "after": {"eV_against_the_top_on_the_structures_mesh": -0.47, "parting_C8–H9_Å": 2.48, "bonded": "C to 1 Ru (×2); H to 3 Ru; H to 1 Ru"}}, "at_the_top": {"bonds_to_the_slab_Å": {"C8–Ru(s)": [2.23], "H9–Ru(s)": [1.69], "C19–Ru(s)": [2.36], "H20–Ru(s)": [1.86]}, "own_bonds_Å": {"C1–C5": 1.52, "C5–C8": 1.53, "C8–C10": 1.54, "C10–C13": 1.53, "C13–C16": 1.53, "C8–C19": 1.52, "C16–C19": 1.54, "C19–H20": 1.19}, "bader_charge_e": -0.02, "bader_charges_e": {"C1": 0.02, "C5": 0.06, "C8": -0.1, "C10": 0.04, "C13": 0.04, "C16": 0.04, "C19": -0.05}, "work_function_eV": {"clean": 4.87, "with_it": 3.95}, "d_band_centre_of_the_bonded_atoms_when_clean_eV": -1.36, "largest_move_of_a_slab_atom_Å": 0.11, "wavenumbers_cm-1": "851i 40 44 62 95 135 152 209 230 263 289 324 400 444 530 565 614 699 740 800 818 849 898 923 943 997 1010 1033 1039 1073 1115 1118 1160 1180 1208 1216 1225 1254 1279 1289 1303 1365 1381 1397 1418 1429 1432 1437 1546 1800 2046 2664 2710 2891 2902 2906 2936 2971 2979 2984 2992 2994 3016", "structure_Å": "C1 0.00 0.00 2.90; H2 0.52 -0.72 3.55; H3 0.18 1.01 3.29; H4 0.47 -0.06 1.90; C5 -1.49 -0.29 2.83; H6 -1.95 -0.18 3.83; H7 -1.99 0.50 2.20; C8 -1.86 -1.67 2.29; H9 -0.91 -1.68 1.09; C10 -1.25 -2.85 3.08; H11 -1.14 -2.53 4.13; H12 -0.26 -3.14 2.72; C13 -2.28 -3.97 3.00; H14 -2.13 -4.60 2.08; H15 -2.19 -4.70 3.83; C16 -3.63 -3.25 2.97; H17 -4.44 -3.85 2.52; H18 -3.94 -3.00 4.00; C19 -3.36 -1.95 2.21; H20 -3.82 -2.10 1.12; H21 -3.96 -1.09 2.53; Ru(s) -2.27 -1.87 0.11"}}, "notes": ["In RPBE the reactant lies above the free molecule at this structure, so that method's rates here mean little.", "No barrier was sought between the gas and its adsorbed state."], "run_times": ["a search for a fragment's poses with the learned potential PET-MAD (101 atoms): 2,042 s on 16 vCPUs (Intel Xeon).", "a search for a step's saddles with the learned potential PET-MAD (101 atoms): 1,620 s on 16 vCPUs (AMD EPYC).", "rev-vdW-DF2 search for a saddle and its ends in our DFT code, with the learned potential PET-MAD choosing the steps, 2 runs (101 atoms): 541 to 889 s each on 16 vCPUs (AMD EPYC, Intel Xeon).", "rev-vdW-DF2 relaxation of a slab in our DFT code (80 atoms): 45 s on 16 vCPUs (AMD EPYC).", "rev-vdW-DF2 single point on a slab in our DFT code, with a search for lower electronic states, 3 runs (80 to 101 atoms): 31 to 557 s each on 16 vCPUs (AMD EPYC).", "r²SCAN+rVV10 single point on a slab in our DFT code, with a search for lower electronic states, 2 runs (80 to 101 atoms): 170 to 291 s each on 16 vCPUs (AMD EPYC).", "optB88-vdW single point on a slab in our DFT code, with a search for lower electronic states, 2 runs (80 to 101 atoms): 45 to 173 s each on 16 vCPUs (AMD EPYC, Intel Xeon).", "RPBE single point on a slab in our DFT code, with a search for lower electronic states, 2 runs (80 to 101 atoms): 39 to 78 s each on 16 vCPUs (AMD EPYC).", "searches for saddles and their ends with a learned potential, and not DFT (101 atoms): 21 s on one shared H100.", "rev-vdW-DF2 force constants of an adsorbate by finite differences in our DFT code, 4 runs (101 atoms): 679 to 1,965 s each on 16 vCPUs (AMD EPYC, Intel Xeon)."]}